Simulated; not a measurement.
{"formula": "CaCdF4", "space_group": "P4/mmm", "property": "orbital make-up of the electronic states", "method": {"name": "r²SCAN, with Löwdin's projections of the states", "program": "our DFT code", "known_error": "In our tests on 61 crystals, our DFT code and VASP agreed within 0.05 eV on a centre and 1 point on a share nine times in ten, but another choice of orbitals often changes a share by 10 to 60% of itself, and typically moves a centre by 0.1 eV, or by 0.3 for an early metal's d and 0.7 for a metal's p."}, "notes": ["Our DFT code projects the states on free atoms' orbitals, made orthogonal by Löwdin's method, and our own script averages over energy, so counts and shares are approximate.", "A shell's centre is the mean energy of the middle 80% of its filled states, over all its element's atoms, and its marks are the means around their 10% and 90% points. Its count includes its share of the bonds, so a formally empty shell has one too.", "What a shell has below the lowest energy that is counted, as in the 2s bands of N, O and F, is left out, so its count can be short.", "In our tests against measurement (in arXiv:1505.05245 and arXiv:2007.11150), r²SCAN put the d states of Zn and Cd 1.6 to 3.2 eV too high.", "Energies are from the valence-band top, and states are counted down to −12 eV, or −17 for Cd 4d. A shell may have gaps between its marks, so its centre is a mean and needn't be a level. Weight in a distant band can pull a mark far out, and the centre too.", "The shares of the highest filled and the lowest empty state are means over any states that are degenerate with them. Those within 0.3 eV can differ, since a flatter band nearby can outweigh that state.", "The empty d shell of Ca is projected on for the shares, and not for the counts.", "The d shell of Ca is wide enough to take in part of the neighbours' states, so its weight in the filled states can be too high.", "The remaining notes are on the crystal's structure and ground state.", "The gap of a halide in r²SCAN is typically 25 to 35% too narrow, by our tests."], "caution": "Some of these results are doubtful; see the notes after them.", "values": {"filled_shells": {"Cd 4d": {"electrons_per_atom": 10.0, "centre_eV": -4.68, "lower_mark_eV": -5.1, "upper_mark_eV": -2.4}, "F 2p": {"electrons_per_atom": 5.8, "centre_eV": -1.58, "lower_mark_eV": -3.3, "upper_mark_eV": -0.5}}, "shares_within_0.3_eV_of_the_valence_band_top_percent": {"F 2p": 89, "Cd 4d": 10}, "shares_within_0.3_eV_of_the_conduction_band_bottom_percent": {"F 2p": 5, "Ca 3d": 1, "the rest": 94}, "shares_of_the_highest_filled_state_percent": {"F 2p": 90, "Cd 4d": 9}, "shares_of_the_lowest_empty_state_percent": {"F 2p": 3, "Ca 3d": 1, "the rest": 96}}, "structure": {"cell": {"a": 3.829, "c": 5.415}, "sites": [["Ca", "1a", 0, 0, 0], ["Cd", "1d", 0.5, 0.5, 0.5], ["F", "4i", 0, 0.5, 0.2507]], "relaxed_in": "r²SCAN", "starting_structure": "a calculated one from the Alexandria database"}, "ground_state": {"method": "r²SCAN", "program": "our DFT code", "energy_above_hull_meV_per_atom": 2, "magnetic_order": "none"}, "notes_on_the_results": {"notes": ["The rest of the states lies in shells that aren't named, such as most elements' outer s, or in no orbital, as between the atoms. At the conduction-band bottom it is so large that the named shells are a poor description. Most metals' empty p shells aren't projected on, so their neighbours' counts and shares take in part of that weight."]}, "run_times": {"this_property": ["Our DFT code, r²SCAN single point with density of states, 2 runs (6 atoms, 245 k-points, 2,250-point k-mesh for the density of states): 21 to 22 s each on 4 vCPUs (Intel Xeon).", "Of these, the runs added for the analysis of the shells (methods run: r²SCAN) used 84 vCPU-seconds.", "Of these, the runs added for the analysis of the band edges (methods run: r²SCAN) used 88 vCPU-seconds.", "A calculation may also rest on runs that weren't added for it."]}}